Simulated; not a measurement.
{"formula": "Er2Mo2C3", "space_group": "C2/m", "property": "plasma frequency and Fermi velocity", "method": {"name": "r²SCAN", "program": "Our DFT code and BoltzTraP2 26.3.1", "known_error": "In our tests on 28 metals, its plasma frequencies missed the measured ones by 13% in the median and were mostly too high, most of all in the magnets Fe and FeSn, at 1.7 and 2.6 times the measured."}, "notes": ["BoltzTraP2 interpolated the bands from 1513 irreducible k-points. The sums over the Fermi surface are at 300 K, without spin–orbit coupling. The plasma frequency is Drude's, unscreened. All electrons are taken to have one mean free path λ, which isn't calculated. Correlations that make electrons heavier are left out.", "The remaining notes are on the crystal's structure and ground state.", "Er is calculated as trivalent, with its 4f electrons held in the core, so their moment and levels are left out. Its PAW file is pslibrary's, regenerated with an added f projector that was set by agreement with VASP."], "values": {"plasma_frequency_eV": 2.65, "rms_fermi_velocity_1e5_m_per_s": 3.24, "resistivity_times_mean_free_path_1e-16_ohm_m2": 25.7, "lowest_plasma_frequency_eV": 2.06, "highest_plasma_frequency_eV": 3.21, "resistivity_times_mean_free_path_along_best_axis_1e-16_ohm_m2": 17.3, "resistivity_times_mean_free_path_along_worst_axis_1e-16_ohm_m2": 44.9}, "structure": {"cell": {"a": 11.245, "b": 3.363, "c": 5.64, "beta": 108.21}, "sites": [["Er", "4i", 0.3856, 0, 0.6805], ["Mo", "4i", 0.1494, 0, 0.8725], ["C", "2a", 0, 0, 0], ["C", "4i", 0.2713, 0, 0.244]], "relaxed_in": "r²SCAN", "starting_structure": "a calculated one from the Materials Project"}, "ground_state": {"method": "r²SCAN", "program": "our DFT code", "energy_above_hull_meV_per_atom": 34, "magnetic_order_without_4f_moments": "none"}, "notes_on_the_results": {"notes": ["The plasma frequency is 3.21 eV at 17° from [10−1], 2.56 along b and 2.06 at 21° from [101], with a root mean square of 2.65. On their own k-mesh, these sums have 0.37 states per eV and atom at the Fermi level.", "The resistivity times λ is 17.3 × 10⁻¹⁶ Ω m² at 12° from [10−1], 27.1 along b and 44.9 at 26° from [101], with a harmonic mean of 25.7.", "The remaining notes are on the crystal's structure and ground state.", "The crystal lies 34 meV per atom above another structure of this formula, a measured one (COD 1521829) in space group C2/m too but with its atoms arranged differently."]}, "run_times": {"this_property": ["Our DFT code, r²SCAN single point with band energies, 5 runs (7 atoms, 432 k-points): from 7 s (bands at 320 k-points) to 15 s (bands at 1,513 k-points) on 16 vCPUs (AMD EPYC), summing to 51 s.", "BoltzTraP2, band interpolation and Boltzmann transport, 3 runs (7 atoms, 4 bands): from 4 s (218 irreducible k-points) to 13 s (1,513 irreducible k-points) on 4 vCPUs (AMD EPYC), summing to 21 s.", "Together these used 15 vCPU-minutes."]}}